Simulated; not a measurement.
{"formula": "Cd2P3I", "space_group": "C2/c", "property": "Seebeck coefficient against doping and temperature", "of": {"carriers": "holes"}, "method": {"name": "Boltzmann equation at a constant relaxation time, on HSE06's bands with spin–orbit coupling, as our own script fitted them to its levels and r²SCAN's", "program": "The DFT code and BoltzTraP2 26.3.1", "known_error": "In our only tests with gaps over 1 eV in r²SCAN, on three oxides and TiCoSb, whose gaps reach 2.2 eV, it fell short of all 14 measured coefficients, typically by a third."}, "notes": ["BoltzTraP2 interpolated the bands from 465 k-points that symmetry leaves distinct, and misses further points near the edges by about 2 meV.", "Each mass is that of one parabolic band with as many holes and the same conductivity or Seebeck coefficient.", "The values without an axis are for grains of all orientations side by side. In so low a symmetry the axes are the conductivity's principal ones, which are found anew at each doping and temperature.", "While one sign of carrier conducts, the coefficient depends on how the relaxation time changes with energy, and not on its length. The second set of values has scattering in proportion to the density of states, which in doped crystals missed measurements by more, nearly always falling short, and sometimes had the wrong sign.", "Doping only moves the Fermi level in the static crystal's bands, which is crude at 10²¹ per cm³. Phonon drag and polarons are left out, and whether the crystal can be so doped or so heated isn't calculated.", "The remaining notes are on the crystal's structure and ground state.", "A measured crystal that otherwise matches it is reported with a distortion to a lower symmetry, which the calculated one lacks.", "The gap in r²SCAN is typically 20 to 30% too narrow, by our tests."], "caution": "Some of these results are doubtful; see the notes after them.", "values": {"net_doping_per_cm3": [1e+18, 1e+19, 1e+20, 1e+21], "seebeck_coefficient_microvolt_per_K": {"300 K": [508, 314, 146, 64], "600 K": [636, 439, 253, 108], "900 K": [703, 506, 312, 138]}, "seebeck_coefficient_with_scattering_by_density_of_states_microvolt_per_K": {"300 K": [437, 242, 71, 28], "600 K": [541, 344, 157, 56], "900 K": [614, 416, 225, 87]}, "seebeck_coefficient_by_axis_microvolt_per_K": {"best conducting": {"300 K": [510, 315, 146, 63], "600 K": [637, 440, 253, 110], "900 K": [706, 508, 314, 142]}, "second": {"300 K": [508, 314, 148, 67], "600 K": [638, 441, 254, 107], "900 K": [703, 505, 311, 134]}, "third": {"300 K": [505, 310, 144, 62], "600 K": [632, 435, 249, 101], "900 K": [696, 499, 305, 128]}}, "conductivity_over_relaxation_time_1e18_per_ohm_m_s": {"300 K": [0.041, 0.41, 3.6, 23], "600 K": [0.03, 0.3, 2.9, 21], "900 K": [0.025, 0.24, 2.4, 20]}, "conductivity_over_relaxation_time_by_axis_1e18_per_ohm_m_s": {"best conducting": {"300 K": [0.065, 0.64, 5.8, 36], "600 K": [0.048, 0.48, 4.5, 34], "900 K": [0.039, 0.39, 3.8, 32]}, "second": {"300 K": [0.037, 0.36, 3.2, 21], "600 K": [0.028, 0.27, 2.6, 20], "900 K": [0.022, 0.22, 2.2, 18]}, "third": {"300 K": [0.021, 0.21, 1.9, 12], "600 K": [0.015, 0.15, 1.4, 10], "900 K": [0.012, 0.12, 1.2, 9.4]}}, "undoped_seebeck_coefficient_microvolt_per_K": {"900 K": -558}, "undoped_seebeck_coefficient_with_scattering_by_density_of_states_microvolt_per_K": {"900 K": -937}, "undoped_seebeck_coefficient_by_axis_microvolt_per_K": {"best conducting": {"900 K": -568}, "second": {"900 K": -426}, "third": {"900 K": -722}}, "undoped_conductivity_over_relaxation_time_1e18_per_ohm_m_s": {"900 K": 0.00012}, "undoped_conductivity_over_relaxation_time_by_axis_1e18_per_ohm_m_s": {"best conducting": {"900 K": 0.00016}, "second": {"900 K": 0.00012}, "third": {"900 K": 8.5e-05}}, "undoped_carriers_of_each_sign_per_cm3": {"900 K": 1200000000000000.0}, "fermi_level_below_the_valence_band_top_eV": {"300 K": [-0.09, -0.03, 0.05, 0.19], "600 K": [-0.25, -0.13, 0.0, 0.18], "900 K": [-0.44, -0.26, -0.07, 0.15]}, "conductivity_mass_in_electron_masses": {"300 K": [0.69, 0.69, 0.78, 1.2], "600 K": [0.93, 0.93, 0.99, 1.3], "900 K": [1.1, 1.2, 1.2, 1.4]}, "seebeck_mass_in_electron_masses": {"300 K": [1.1, 1.1, 1.3, 2.2], "600 K": [1.5, 1.5, 1.6, 2.0], "900 K": [1.7, 1.7, 1.7, 1.8]}, "highest_power_factor_over_relaxation_time_1e10_W_per_m_K2_s": {"300 K": 10, "600 K": 26, "900 K": 38}, "doping_at_that_power_factor_per_cm3": {"300 K": 7e+20, "600 K": 6e+20, "900 K": 7e+20}, "seebeck_coefficient_at_that_power_factor_microvolt_per_K": {"300 K": 78, "600 K": 136, "900 K": 162}, "with_a_coefficient_of_at_least_100_microvolt_per_K": {"highest_power_factor_over_relaxation_time_1e10_W_per_m_K2_s": {"300 K": 9.1}, "doping_at_that_power_factor_per_cm3": {"300 K": 3e+20}, "seebeck_coefficient_at_that_power_factor_microvolt_per_K": {"300 K": 101}}, "gap_of_these_bands_eV": 1.79}, "structure": {"cell": {"a": 8.32, "b": 9.355, "c": 7.581, "beta": 99.5}, "sites": [["Cd", "8f", 0.2485, 0.1422, 0.221], ["P", "4e", 0, 0.305, 0.25], ["P", "8f", 0.1105, 0.4545, 0.461], ["I", "4e", 0, 0.8788, 0.25]], "relaxed_in": "r²SCAN", "starting_structure": "a measured one from the Crystallography Open Database"}, "ground_state": {"method": "r²SCAN", "program": "dft", "energy_above_hull_meV_per_atom": 4, "magnetic_order": "none"}, "notes_on_the_results": {"notes": ["The bands are r²SCAN's, corrected by a fit to HSE06's own levels at 38 k-points. Near the edges the fit misses a point that is left out of it by about 3 meV, on average.", "The bands have a gap of 1.79 eV, against a gap of 1.41 eV in r²SCAN with spin–orbit coupling.", "Within 0.3 eV of their top, the valence bands have maxima at a point near k = (0.73, 0, −0.21) (2 valleys). Here k is in the reciprocal axes of the conventional cell. Valleys with a barrier of under 15 meV between them count as one.", "The undoped values hang on the gap, and the coefficient above all on the assumption that electrons and holes have the same relaxation time. At 900 K they hold only for a perfect crystal, since a real one's defects can outnumber so few carriers. At 900 K the coefficient can be tens of μV/K off, since the sums count no state over 18 kT from the Fermi level. At 300 and 600 K the gap is too wide for the sums to give them.", "The highest power factor is sought among the dopings of 10¹⁷ to 10²¹ per cm³ that give the coefficient the carriers' own sign, and leave the Fermi level within 0.5 eV of the gap. At 300 K its coefficient is under 100 μV/K in size, so the carriers' own conduction of heat would leave a poor thermoelectric.", "The remaining notes are on the crystal's structure and ground state.", "The crystal's relaxation began in space group Cc with 12 atoms in the primitive cell, and ended within 0.03 Å of the higher symmetry of space group C2/c."]}, "run_times": {"this_property": ["r²SCAN+SOC single point with band energies, 8 runs (12 atoms, 32 k-points): from 23 s (bands at 4 k-points) to 2.2 min (bands at 101 k-points) on 16 vCPUs, summing to 8.5 min.", "Gaussian-process model of a hybrid's correction to the bands, 3 runs: 1 s each on 4 vCPUs (Intel Xeon), summing to 3 s.", "HSE06+SOC single point with band energies, 3 runs (12 atoms, 18 k-points, light settings): from 3.3 min to 6.9 min (both of those: bands at 9 k-points) on 16 vCPUs (Intel Xeon), summing to 17 min.", "BoltzTraP2, band interpolation and Boltzmann transport (12 atoms, 7 bands, 465 irreducible k-points): 4 s on 4 vCPUs (Intel Xeon).", "BoltzTraP2, band interpolation and search for valleys (12 atoms, 7 bands, 465 irreducible k-points): 2 s on 4 vCPUs (Intel Xeon).", "Together these used 6.8 vCPU-hours."]}}